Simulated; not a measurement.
{"formula": "Ra2PbSe3", "space_group": "Immm", "property": "spin–orbit splittings at the band edges", "method": {"name": "r²SCAN with spin–orbit coupling", "program": "dft", "known_error": "In our tests on 11 semiconductors with no atom heavier than tellurium, r²SCAN's split-off energies were typically 5% under the measured ones (in Carrier and Wei, arXiv:cond-mat/0403409), while its gaps are usually too narrow, and its spin splittings have had only one test against measurement (Sakano et al., arXiv:1205.3005)."}, "notes": ["The bands, and so the gap, were made self-consistent with spin–orbit coupling, with no atom moved.", "The crystal has an inversion, which with time reversal keeps every level twofold, so no band's spins are split.", "Coordinates of k are in the reciprocal axes of the conventional cell.", "The remaining notes are on the crystal's structure and ground state.", "Nearly all the compounds of Ra from which the hull is built are copies of like elements' compounds, so a missing competing phase is likelier than usual.", "The gap in r²SCAN+rVV10 is typically 20 to 30% too narrow, by our tests.", "With spin–orbit coupling a gap in r²SCAN+rVV10 is usually too narrow, so it needn't be nearer the real one than the gap without."], "values": {"r²SCAN_gap_without_the_coupling_eV": 2.21, "r²SCAN_gap_with_the_coupling_eV": 1.81, "valence_top_at": "near k = (0.5, 0, 0)", "conduction_bottom_at": "zone-boundary point k = (0, 0.5, 0.5)", "valence_spin_splitting_meV": 0, "valence_spin_splitting_coefficient_α_eV_Å": 0, "conduction_spin_splitting_meV": 0, "conduction_spin_splitting_coefficient_α_eV_Å": 0}, "structure": {"cell": {"a": 4.65, "b": 6.613, "c": 13.978}, "sites": [["Ra", "4i", 0, 0, 0.3328], ["Pb", "2a", 0, 0, 0], ["Se", "2d", 0.5, 0, 0.5], ["Se", "4j", 0.5, 0, 0.154]], "relaxed_in": "r²SCAN+rVV10", "starting_structure": "a guess, made by putting other elements into another crystal's structure, with its cell estimated from like compounds, by learned potentials and a fit to DFT's volumes"}, "ground_state": {"method": "r²SCAN+rVV10", "program": "dft", "energy_above_hull_meV_per_atom": 35, "magnetic_order": "none"}, "notes_on_the_results": {"notes": ["Without the coupling, the conduction edge at the zone-boundary point k = (0.5, 0.5, 0) has three levels within 2.21 eV. With it, the second pair of levels there lies 1.90 eV higher than the first, and the third 2.60 eV higher. The closest fit to one threefold level has a split-off energy of 1.14 eV. That doesn't count as a value, since levels so far apart may be unrelated, and fit by chance.", "Without the coupling, the valence edge isn't a threefold level that lies clear of the other bands, so it gets no split-off energy."]}, "run_times": {"this_property": ["r²SCAN single point, 2 runs (6 atoms): 12 s (48 k-points) and 28 s (200 k-points) on 4 vCPUs (Intel Xeon).", "r²SCAN single point with band energies, 3 runs (6 atoms, 48 k-points): from 18 s (bands at 10 k-points) to 37 s (bands at 80 k-points) on 4 vCPUs (Intel Xeon), summing to 80 s.", "r²SCAN+SOC single point with band energies (6 atoms, 48 k-points, with a search for the band edges over many further k-points): 4.6 min on 16 vCPUs (Intel Xeon).", "Together these used 81 vCPU-minutes."]}}